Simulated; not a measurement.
{"formula": "Sr3In3Ga", "space_group": "C2/m", "property": "Bader charges", "method": {"name": "r²SCAN, with Bader's analysis of the density", "program": "our DFT code", "known_error": "In our tests on over 100 crystals, our DFT code's and VASP's mean charges of an element differed by 0.01 e in the median, and by about 0.3 e at most, in perchlorates, where our DFT code's match a calculation with all the electrons."}, "notes": ["Sites are numbered by element in the order of the structure's list, and are given only where an element's atoms differ by 0.05 e or more.", "A Bader charge is not an oxidation state: in a salt it's usually smaller, and in an alloy it also counts how the atoms share the space.", "Our own script averages the atoms' charges, and gives any maximum of the density on a bond between two like atoms of a non-metal or metalloid to those atoms.", "Electrons between the atoms, as in an electride, count as an atom's unless the density has a maximum there."], "values": {"mean_charges_e": {"Sr": 1.32, "In": -1.04, "Ga": -0.83}, "charges_of_unlike_sites_e": {"In1": -0.56, "In2": -1.32, "In3": -1.26}, "mean_basin_volumes_Å3": {"Sr": 22.8, "In": 42.2, "Ga": 29.2}}, "structure": {"cell": {"a": 12.361, "b": 4.585, "c": 16.688, "beta": 108.5}, "sites": [["Sr", "4i", 0.019, 0, 0.3868], ["Sr", "4i", 0.1104, 0, 0.9215], ["Sr", "4i", 0.2411, 0, 0.2365], ["In", "4i", 0.335, 0, 0.4626], ["In", "4i", 0.3934, 0, 0.9217], ["In", "4i", 0.4717, 0, 0.7652], ["Ga", "4i", 0.2784, 0, 0.6171]], "relaxed_in": "r²SCAN", "starting_structure": "a calculated one from the Alexandria database"}, "ground_state": {"method": "r²SCAN", "program": "our DFT code", "energy_above_hull_meV_per_atom": 29, "magnetic_order": "none"}, "run_times": {"this_property": ["Our DFT code, r²SCAN single point with Bader charges (14 atoms, 225 k-points): 23 s on 16 vCPUs (AMD EPYC)."]}}